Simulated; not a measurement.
{"formula": "MgGeAs2", "space_group": "I-42d", "property": "point defect", "of": {"defect": "As vacancy"}, "method": {"name": "HSE06 supercell at one k-point, with the atoms relaxed from where r²SCAN left them after a search in PBEsol, and corrected for its size, with r²SCAN's changes of energy in a larger supercell of 96 atoms", "program": "VASP 6.6.1, with our DFT code for the band gap and the permittivities, and pydefect 0.10.1 for the correction", "known_error": "Seven anion vacancies' levels were 0.5 eV from measured ones on average; those tests had no larger supercell and no relaxation in the hybrid."}, "notes": ["Charges from +3 to −3 were calculated, in a supercell of 48 atoms whose images lie 10.9 Å apart. There, at one mean-value k-point, away from Γ, VASP relaxed 19 defect structures with PBEsol, and then, with r²SCAN, the best at each charge that the defect held. A relaxation stops, often at its first step in the second functional, once it is predicted to gain under 4 meV more in the first or 8 meV in the second, and that gain is counted. One that runs out of steps may have up to 50 meV left. The size correction (after Kumagai and Oba) uses a static permittivity of 11.9 to 12.5 by axis.", "The remaining notes are on the crystal's structure and ground state.", "The gap in r²SCAN is typically 20 to 30% too narrow, by our tests."], "caution": "Some of these results are doubtful; see the notes after them.", "values": {"host_band_gap_eV": 1.53, "stable_charges": [1, 0, -1], "transition_levels": [{"charges": "+1/0", "above_valence_band_eV": 0.44, "below_conduction_band_eV": 1.09}, {"charges": "0/-1", "above_valence_band_eV": 0.62, "below_conduction_band_eV": 0.91}], "capture_of_a_carrier": {"charge_before": 0, "captures": "electron", "zero_phonon_line_eV": 0.91, "relaxation_energy_eV": 0.22, "mean_phonon_energy_meV": 22, "huang_rhys_factor": 10.3, "classical_barrier_to_nonradiative_capture_eV": 0.53, "emission_peak_if_radiative_eV": 0.69, "emission_width_at_300_K_eV": 0.26}}, "structure": {"cell": {"a": 5.962, "c": 11.097}, "sites": [["Mg", "4a", 0, 0, 0], ["Ge", "4b", 0, 0, 0.5], ["As", "8d", 0.2752, 0.25, 0.125]], "relaxed_in": "r²SCAN", "starting_structure": "a calculated one from the Materials Project"}, "ground_state": {"method": "r²SCAN", "program": "our DFT code", "energy_above_hull_meV_per_atom": 8, "magnetic_order": "none"}, "notes_on_the_results": {"notes": ["VASP then relaxed the perfect cell and seven of the defect's structures in HSE06, on the same lattice. The perfect cell's atoms moved by up to 0.02 Å, which gained 0.01 eV, and the defect's structures were given the same moves beforehand. The valence-band top is the perfect cell's highest level, moved by r²SCAN's step from its k-point to the true top. The gap of 1.53 eV is HSE06's by our DFT code on r²SCAN's structure, plus the 0.02 eV by which relaxing widened it at the cell's k-point.", "With r²SCAN, VASP also relaxed the states that are stable or nearly so in a larger supercell, of 96 atoms whose images lie 13.8 Å apart, and corrected them likewise. That changed their energies by +0.01 eV at +3, +0.03 eV at +2, +0.06 eV at +1, 0.00 eV at 0, −0.06 eV at −1 and −0.04 eV at −2. HSE06 wasn't run in that cell, and its energies at those charges are given the same changes.", "As the Fermi level rises through the gap, the defect's charge goes from +1 to 0, then −1. (+1/0) lies 0.44 eV above the valence-band top and 1.09 eV below the conduction-band bottom. (0/−1) lies 0.62 eV above the valence-band top and 0.91 eV below the conduction-band bottom.", "Counting from the valence-band top, the study from r²SCAN's energies, in HSE06's gap of 1.51 eV on r²SCAN's structure, has (+1/0) at 0.36 eV; (0/−1) at 0.56 eV.", "At a charge of +1, its 2 nearest Ge (at first 2.43 Å away) move by up to 0.5 Å outwards and 0.4 Å inwards, and its 2 nearest Mg (at first 2.62 Å away) move by up to 0.2 Å outwards and 0.1 Å inwards. At a charge of 0, with one unpaired electron and 62% of the atoms' spin on two Ge and two As, its 2 nearest Ge (at first 2.43 Å away) move about 0.25 Å inwards, and its 2 nearest Mg (at first 2.62 Å away) move by up to 0.2 Å outwards and 0.1 Å inwards. At a charge of −1, its 2 nearest Ge (at first 2.43 Å away) move about 0.3 Å inwards, and its 2 nearest Mg (at first 2.62 Å away) move by up to 0.5 Å inwards.", "At a charge of +3 it can rearrange, but the best such structure that was found misses being stable by 0.00 eV where it comes nearest: its 2 nearest Ge (at first 2.43 Å away) move about 0.6 Å outwards, and its 2 nearest Mg (at first 2.62 Å away) move about 0.4 Å outwards.", "The defect's own relaxation in HSE06 gained 0.02 eV at +3, 0.02 eV at +2, 0.03 eV at +1, 0.05 eV at 0, 0.04 eV at −1, 0.03 eV at −2 and 0.04 eV at −3.", "At a charge of 0 the defect can capture an electron from the conduction-band bottom, which frees 0.91 eV. The atoms then move, by 4.6 amu^½ Å in mass-weighted distance, and give 0.22 eV to phonons, so the emission peaks at 0.69 eV. Of that relaxation, 0.03 eV is the correction for the cell's size, mostly for the ions' polarisation beyond it. The motion and its forces are only those within the cell. By the forces that set off that motion, the phonons' mean energy is 22 meV, and so the Huang–Rhys factor is 10. That makes the band 0.16 eV wide at half its height in the cold, and 0.26 eV at 300 K. The two states' parabolas cross 0.53 eV up, which is the classical barrier to capture without light. Any error in HSE06's gap passes into these energies. Stiff modes rule the phonons' mean energy, so the Huang–Rhys factor is a lower bound. In our one test, HSE06 put the emission of C in GaN 0.6 eV too low.", "The charge 0 is stable by only 0.09 eV, which is within this method's error, so it may not be stable at all."]}, "run_times": {"this_property": ["Our DFT code, r²SCAN single point (8 atoms, 75 k-points): 8 s on 4 vCPUs (AMD EPYC).", "Our DFT code, HSE06 single point with band energies (8 atoms, 75 k-points, bands at 5 k-points): 66 s on 16 vCPUs (AMD EPYC).", "Our DFT code, r²SCAN single point with band energies (8 atoms, 5×5×5 k-mesh, bands at 4 k-points): 11 s on 4 vCPUs (AMD EPYC).", "Our DFT code, r²SCAN DFPT Γ-point phonons, permittivity and Born charges with their ground state (8 atoms, 147 k-points, 8×8×8 k-mesh for the density and further k-points of its own for the field's response): 7.6 min on 4 vCPUs (Intel Xeon Platinum 8259CL).", "pydefect, finite-size charge corrections, 35 runs: 2 to 3 s each on 4 vCPUs, summing to 84 s.", "Its runs, timed or not, include those on the perfect crystal, and the semilocal search for the defect's structures."]}}